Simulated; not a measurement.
{"formula": "Mn4Ge7", "space_group": "P-4c2", "property": "band gap", "method": {"name": "HSE06, without phonons or spin–orbit coupling", "program": "dft", "known_error": "In our tests HSE06 closed several narrow gaps, of up to 0.3 eV, and an optical one of 0.75 eV. A zero can also be false where the real crystal has a lower symmetry."}, "notes": ["The remaining notes are on the crystal's structure and ground state.", "r²SCAN can give a metal moments that are too large, or that the real one lacks, and can choose the wrong order."], "values": {"band_gap_eV": 0.0}, "structure": {"cell": {"a": 5.819, "c": 19.294}, "sites": [["Mn", "2a", 0, 0, 0.25], ["Mn", "2c", 0, 0, 0], ["Mn", "4h", 0.5, 0.5, 0.1277], ["Mn", "4i", 0, 0.5, 0.064], ["Mn", "4i", 0, 0.5, 0.3102], ["Ge", "4e", 0.3226, 0.3226, 0.25], ["Ge", "8j", 0.1674, 0.306, 0.6792], ["Ge", "8j", 0.1637, 0.2152, 0.392], ["Ge", "8j", 0.2382, 0.3373, 0.9638]], "relaxed_in": "r²SCAN", "starting_structure": "a guess, made by putting other elements into another crystal's structure, and relaxing or resizing it with learned potentials"}, "ground_state": {"method": "r²SCAN", "program": "dft", "energy_above_hull_meV_per_atom": 163, "band_gap_eV": 0.0, "magnetic_order": "ferrimagnetic"}, "notes_on_the_results": {"notes": ["The valence and conduction bands overlap, by at least 0.42 eV.", "Neither spin has a gap at the Fermi level in HSE06."]}, "run_times": {"this_property": ["HSE06 single point with band energies (44 atoms, 9 k-points, bands at 10 k-points, spin-polarised): 3.6 min on 32 vCPUs (Intel Xeon).", "HSE06 single point (44 atoms, 9 k-points, spin-polarised): 2.6 min on 16 vCPUs (Intel Xeon).", "Together these used 2.6 vCPU-hours."]}}